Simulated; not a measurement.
{"material": "amorphous SiO₂/largely crystalline HfO₂ with an oxide layer of 75% Al and 25% Gd", "family": "dipole layers between amorphous silica and largely crystalline hafnia", "design": {"dopant": "Al", "codopant": "Gd", "share": 25}, "added_cations_1e14_per_cm2": {"Al": 5.44, "Gd": 1.81}, "method": "Learned potentials made this structure. NEP89 quenched the two films, and PET-MAD relaxed them, and then, with every mass set to 25 u, melted the middle of the stack at 5000 K, held it at 3200 K for 4.5 ps, cooled it to 1400 K in 9 ps and then to 100 K, and relaxed it. r²SCAN in VASP at 420 eV (PAW, Γ point, dipole correction) then relaxed it for up to 12 steps, towards 0.12 eV/Å. Atoms tagged 0 stayed where the potentials put them, and those tagged 2 moved as one body. A threshold shift is the vacuum step of a blank, which is the same stack with a layer of HfO₂, less this stack's. The learned potential is poor for open 4f shells, so it melted Y in place of Gd, and only the DFT relaxation tells the two apart. There Gd is trivalent, with its 4f electrons held in the core, so their levels are left out of the gap. Our DFT code has no PAW file of Eu, Gd or Yb with 4f in the core, so VASP calculated these cells. The undoped ones are our DFT code's.", "check_against_measurements": "This method missed its check: for six elements, differences between mean shifts were 0.32 V off, where 0.25 was allowed and predicting no change gives 0.44. That supports a large change's direction, and not its size. The other quantities are unchecked. Measured with Al alone, in other stacks: +40 mV for each 10¹⁴/cm² (Suarez-Segovia et al., IEEE Electron Device Letters), and +0.12 V for 0.56 nm of its oxide (Zheng et al., IEEE Transactions on Electron Devices, 2022). Measured with Gd alone, in other stacks: about −0.35 V from a cap of unknown dose, though +0.11 V without the gate's silicon overlayer (Caraveo-Frescas et al., Applied Physics Letters, 2012).", "limits": "There is no silicon channel, gate metal or fixed charge, and the layer was put at the interface by hand. The potentials have no explicit long-range electrostatics. PET-MAD's energies favour large dipoles more than r²SCAN's do, so it probably exaggerates differences between layers. The slab's free faces can set its gap. The melt's height is fixed by an assumed volume for each oxide, which the added thickness mostly repeats.", "note": "This is one small glass. Its step scatters from glass to glass by 0.6 to 1.2 V, depending on the layer, so only the mean of many is a prediction. A state's shares are of its weight inside VASP's PAW spheres, and another division would give other shares.", "zero_of_the_shifts": "The blank only adds HfO₂ to HfO₂, which should shift nothing, yet its vacuum step lies 0.26 ± 0.05 V from that of the stack with no layer, for an unknown cause. So the zero of these shifts is unsure by about that much, and those from the blank were mostly more negative than the measured ones. This layer's mean shift is negative from the blank and positive from the stack with no layer, so the calculation doesn't show which way it moves a threshold.", "threshold_shift_of_all_cells_V": {"mean": -0.094, "standard_error": 0.076, "cells": 127, "mean_from_the_stack_with_no_layer": 0.171}, "r2SCAN": {"vacuum_step_hafnia_less_silica_eV": -2.517, "slab_gap_eV": 3.485, "highest_filled_state_shares": {"O": 0.98, "Si": 0.01, "Hf": 0.0, "Al": 0.01, "Gd": 0.0}, "lowest_empty_state_shares": {"O": 0.14, "Si": 0.0, "Hf": 0.86, "Al": 0.0, "Gd": 0.0}, "threshold_shift_V": 1.222, "largest_force_left_eV_per_angstrom": 0.091, "dopants": {"Al": {"effective_coordination_number": 3.93, "oxygen_bond_angstrom": 1.779, "share_of_its_oxygens_on_Si": 0.39, "share_of_its_oxygens_on_Hf": 0.33}, "Gd": {"effective_coordination_number": 4.59, "oxygen_bond_angstrom": 2.286, "share_of_its_oxygens_on_Si": 0.27, "share_of_its_oxygens_on_Hf": 0.45}}, "Si_O_Si_bridges": 43, "oxygens_on_one_Si": 10, "O_O_bonds": 0}, "structure_from_the_learned_potentials": {"cell_angstrom": [10.5, 10.5, 29.0], "elements": "O O Si O O O O Si O O O Si O O O Si O Si Si O O O O O O O Si O Si Si O O O Si O O Si O Si O Si O O O O Si O O Si O Si O O O O Si O O Si O O Si Si O O Si Si O Si Si O O O O Hf O O O O O O O O O Hf Hf O Hf Hf O O Hf O Hf O O O Hf O Hf Hf O O O O O O Hf Hf O O O Hf Hf O O Hf O Hf O O Hf O O O Hf O O O O Hf Hf O Hf O O O Hf O O O O Hf Hf Al O Al O O O O O O Al Al Al Gd O O O O Gd O Al", "tags": "10001001100001100100101100100110101011111001100111110011100001001111001122121112221222121112211211212121222122111212121122221221111222112111212111111111111111111111", "positions_angstrom": [[6.296, 9.188, 10.019], [10.329, 9.98, 5.604], [3.38, 1.358, 6.307], [6.757, 5.049, 8.501], [0.892, 9.227, 9.951], [6.169, 8.656, 5.804], [4.841, 9.188, 7.986], [2.093, 9.219, 11.016], [6.17, 4.877, 13.825], [3.032, 5.545, 5.379], [8.821, 7.913, 5.68], [7.364, 7.682, 6.347], [7.902, 3.769, 6.532], [8.0, 7.373, 10.438], [3.016, 2.404, 10.635], [0.332, 0.782, 6.422], [10.494, 8.426, 7.712], [4.034, 2.14, 9.369], [10.331, 9.633, 8.802], [9.469, 2.91, 8.528], [10.455, 2.879, 10.895], [4.723, 3.605, 9.128], [5.91, 5.35, 10.962], [4.969, 0.862, 9.779], [10.488, 4.592, 6.824], [1.016, 7.548, 5.413], [10.021, 3.873, 9.727], [3.54, 8.05, 6.041], [9.413, 3.357, 6.968], [5.275, 5.2, 12.466], [8.54, 1.104, 11.384], [0.295, 0.471, 8.026], [0.325, 1.795, 13.075], [10.304, 8.426, 6.082], [2.065, 8.036, 12.164], [1.853, 0.997, 5.987], [1.639, 0.84, 13.221], [8.157, 5.849, 12.554], [3.134, 3.039, 12.148], [6.206, 1.331, 12.796], [9.666, 2.089, 12.027], [9.912, 2.078, 6.1], [6.963, 6.157, 6.044], [6.816, 2.957, 10.539], [0.875, 4.65, 9.292], [3.625, 4.202, 6.145], [1.872, 6.428, 7.544], [1.84, 0.084, 11.827], [7.636, 8.514, 9.41], [3.557, 9.203, 10.304], [6.094, 4.25, 9.787], [8.443, 3.038, 12.734], [3.558, 1.579, 7.914], [3.666, 2.724, 5.456], [4.57, 3.72, 12.302], [4.876, 9.751, 9.516], [3.029, 1.763, 13.297], [4.324, 0.111, 5.84], [2.386, 6.914, 6.061], [5.187, 4.408, 6.512], [7.48, 7.823, 7.947], [8.882, 6.275, 11.188], [4.714, 9.126, 6.385], [2.556, 3.998, 7.368], [0.937, 0.504, 18.443], [7.221, 2.016, 11.802], [5.591, 4.171, 15.196], [2.054, 4.102, 12.619], [6.7, 4.818, 6.89], [1.29, 4.928, 7.78], [8.937, 4.946, 10.208], [8.802, 9.652, 9.3], [6.42, 5.698, 23.557], [1.17, 8.452, 21.796], [4.778, 7.928, 19.554], [1.161, 5.724, 21.605], [4.387, 6.467, 12.771], [3.18, 1.052, 19.314], [8.369, 3.606, 18.026], [4.674, 8.454, 21.784], [4.672, 0.479, 21.599], [6.42, 0.448, 23.552], [6.698, 0.329, 16.139], [2.917, 5.7, 23.551], [9.922, 9.572, 22.094], [8.168, 1.735, 23.189], [3.273, 0.981, 16.454], [8.169, 6.984, 23.186], [10.029, 3.862, 16.8], [1.287, 3.163, 17.943], [9.955, 9.115, 20.011], [4.67, 1.737, 23.183], [4.668, 3.203, 21.794], [2.89, 2.961, 16.621], [8.751, 3.782, 15.167], [9.92, 8.137, 23.621], [1.629, 8.351, 17.833], [8.046, 2.42, 19.493], [6.418, 8.139, 23.608], [4.618, 2.374, 19.777], [4.669, 6.989, 23.178], [10.074, 9.502, 16.377], [6.417, 2.889, 23.618], [4.399, 3.386, 18.01], [1.166, 3.2, 21.793], [9.917, 5.695, 23.557], [8.176, 8.449, 21.796], [1.324, 2.189, 19.71], [9.915, 4.319, 22.086], [9.916, 2.887, 23.614], [6.302, 3.8, 19.935], [4.728, 9.276, 18.021], [8.237, 7.677, 19.623], [2.916, 4.32, 22.086], [9.95, 2.746, 20.094], [2.923, 8.139, 23.608], [2.791, 10.116, 17.975], [9.923, 0.446, 23.566], [8.01, 1.751, 15.266], [4.067, 9.142, 14.068], [2.917, 2.888, 23.613], [2.923, 9.571, 22.083], [8.175, 0.473, 21.608], [4.671, 5.724, 21.601], [9.644, 1.72, 16.457], [1.168, 1.735, 23.185], [2.924, 0.447, 23.55], [10.226, 5.766, 16.823], [4.115, 6.323, 18.604], [1.288, 10.456, 14.483], [5.63, 5.091, 18.333], [6.42, 4.32, 22.088], [8.166, 3.196, 21.794], [1.166, 6.986, 23.185], [6.532, 6.599, 19.377], [8.523, 0.645, 18.534], [8.167, 5.723, 21.605], [0.918, 7.862, 19.665], [2.914, 8.856, 19.978], [2.873, 3.481, 20.149], [1.165, 0.477, 21.605], [6.204, 1.303, 19.157], [6.426, 9.572, 22.083], [6.756, 10.138, 18.021], [0.554, 7.097, 12.966], [10.354, 6.845, 11.41], [1.582, 4.828, 14.122], [8.784, 0.398, 14.139], [2.045, 6.644, 14.292], [6.472, 9.125, 20.015], [1.353, 3.755, 15.503], [6.105, 5.075, 16.448], [10.285, 8.228, 14.071], [3.362, 7.68, 13.432], [9.948, 0.322, 17.513], [10.099, 9.88, 14.642], [4.899, 0.534, 14.484], [6.108, 2.635, 15.221], [9.941, 6.618, 19.451], [7.928, 8.527, 17.926], [3.954, 4.057, 15.29], [0.539, 7.483, 16.047], [10.453, 5.428, 13.738], [8.812, 4.697, 13.653]]}, "structure_after_r2SCAN": {"cell_angstrom": [10.5, 10.5, 29.0], "elements": "O O Si O O O O Si O O O Si O O O Si O Si Si O O O O O O O Si O Si Si O O O Si O O Si O Si O Si O O O O Si O O Si O Si O O O O Si O O Si O O Si Si O O Si Si O Si Si O O O O Hf O O O O O O O O O Hf Hf O Hf Hf O O Hf O Hf O O O Hf O Hf Hf O O O O O O Hf Hf O O O Hf Hf O O Hf O Hf O O Hf O O O Hf O O O O Hf Hf O Hf O O O Hf O O O O Hf Hf Al O Al O O O O O O Al Al Al Gd O O O O Gd O Al", "tags": "10001001100001100100101100100110101011111001100111110011100001001111001122121112221222121112211211212121222122111212121122221221111222112111212111111111111111111111", "positions_angstrom": [[6.303, 9.188, 10.027], [10.329, 9.98, 5.604], [3.38, 1.358, 6.307], [6.757, 5.049, 8.501], [0.898, 9.242, 9.954], [6.169, 8.656, 5.804], [4.841, 9.188, 7.986], [2.118, 9.188, 10.992], [6.24, 4.88, 13.794], [3.032, 5.545, 5.379], [8.821, 7.913, 5.68], [7.364, 7.682, 6.347], [7.902, 3.769, 6.532], [7.983, 7.372, 10.43], [3.029, 2.39, 10.631], [0.332, 0.782, 6.422], [10.494, 8.426, 7.712], [4.041, 2.132, 9.358], [10.331, 9.633, 8.802], [9.469, 2.91, 8.528], [10.476, 2.912, 10.905], [4.723, 3.605, 9.128], [5.934, 5.336, 10.95], [4.972, 0.852, 9.78], [10.488, 4.592, 6.824], [1.016, 7.548, 5.413], [10.029, 3.877, 9.717], [3.54, 8.05, 6.041], [9.413, 3.357, 6.968], [5.318, 5.174, 12.451], [8.596, 1.103, 11.355], [0.295, 0.471, 8.026], [0.4, 1.767, 13.037], [10.304, 8.426, 6.082], [2.088, 7.998, 12.136], [1.853, 0.997, 5.987], [1.711, 0.814, 13.208], [8.193, 5.846, 12.527], [3.19, 3.023, 12.132], [6.28, 1.325, 12.786], [9.719, 2.077, 12.019], [9.912, 2.078, 6.1], [6.963, 6.157, 6.044], [6.85, 2.948, 10.516], [0.886, 4.647, 9.292], [3.625, 4.202, 6.145], [1.872, 6.428, 7.544], [1.921, 0.046, 11.829], [7.636, 8.516, 9.402], [3.58, 9.166, 10.291], [6.106, 4.239, 9.771], [8.485, 3.016, 12.74], [3.558, 1.579, 7.914], [3.666, 2.724, 5.456], [4.639, 3.679, 12.299], [4.888, 9.741, 9.508], [3.089, 1.751, 13.284], [4.324, 0.111, 5.84], [2.386, 6.914, 6.061], [5.187, 4.408, 6.512], [7.48, 7.823, 7.947], [8.891, 6.286, 11.151], [4.714, 9.126, 6.385], [2.556, 3.998, 7.368], [1.056, 0.603, 18.382], [7.276, 2.013, 11.769], [5.697, 4.215, 15.188], [2.129, 4.105, 12.594], [6.7, 4.818, 6.89], [1.29, 4.928, 7.78], [8.942, 4.951, 10.189], [8.803, 9.654, 9.3], [6.556, 5.689, 23.502], [1.306, 8.443, 21.741], [4.917, 8.019, 19.49], [1.297, 5.715, 21.55], [4.41, 6.424, 12.768], [3.298, 1.135, 19.287], [8.486, 3.652, 17.972], [4.809, 8.445, 21.729], [4.808, 0.47, 21.544], [6.556, 0.439, 23.497], [6.823, 0.379, 16.116], [3.053, 5.69, 23.495], [10.058, 9.563, 22.038], [8.304, 1.726, 23.134], [3.386, 1.065, 16.433], [8.304, 6.975, 23.131], [10.139, 3.89, 16.72], [1.409, 3.257, 17.904], [10.091, 9.175, 19.973], [4.806, 1.728, 23.128], [4.804, 3.193, 21.739], [2.996, 3.038, 16.579], [8.841, 3.814, 15.128], [10.055, 8.127, 23.566], [1.772, 8.465, 17.796], [8.172, 2.494, 19.438], [6.553, 8.13, 23.553], [4.737, 2.457, 19.703], [4.805, 6.98, 23.123], [10.146, 9.545, 16.357], [6.553, 2.88, 23.562], [4.508, 3.486, 17.975], [1.301, 3.19, 21.738], [10.052, 5.686, 23.502], [8.311, 8.44, 21.741], [1.443, 2.28, 19.643], [10.051, 4.31, 22.031], [10.052, 2.878, 23.559], [6.425, 3.87, 19.893], [4.852, 9.384, 17.995], [8.375, 7.757, 19.551], [3.052, 4.311, 22.031], [10.078, 2.86, 20.043], [3.059, 8.129, 23.552], [2.914, 10.224, 17.934], [10.059, 0.437, 23.51], [8.101, 1.794, 15.196], [4.093, 9.105, 14.052], [3.053, 2.879, 23.558], [3.058, 9.562, 22.027], [8.311, 0.464, 21.553], [4.806, 5.715, 21.546], [9.729, 1.764, 16.393], [1.304, 1.726, 23.13], [3.06, 0.438, 23.495], [10.318, 5.782, 16.742], [4.26, 6.419, 18.556], [1.351, 10.438, 14.477], [5.762, 5.174, 18.302], [6.555, 4.311, 22.033], [8.302, 3.186, 21.738], [1.302, 6.977, 23.13], [6.677, 6.674, 19.327], [8.65, 0.728, 18.506], [8.303, 5.714, 21.549], [1.062, 7.943, 19.606], [3.054, 8.917, 19.945], [3.0, 3.555, 20.1], [1.301, 0.468, 21.549], [6.326, 1.39, 19.115], [6.562, 9.562, 22.028], [6.882, 10.231, 17.984], [0.573, 7.095, 12.912], [10.355, 6.878, 11.367], [1.627, 4.84, 14.064], [8.854, 0.407, 14.104], [2.096, 6.63, 14.263], [6.612, 9.184, 19.972], [1.446, 3.763, 15.448], [6.21, 5.15, 16.422], [10.331, 8.229, 14.036], [3.392, 7.652, 13.39], [10.057, 0.387, 17.461], [10.15, 9.876, 14.613], [4.984, 0.501, 14.44], [6.222, 2.685, 15.229], [10.085, 6.721, 19.354], [8.042, 8.622, 17.88], [4.058, 4.117, 15.283], [0.677, 7.524, 16.014], [10.509, 5.421, 13.655], [8.868, 4.705, 13.607]]}, "run_times": ["melt and quench of 2 cells with the learned potential PET-MAD, 64 runs (164 atoms): 2,095 to 5,584 s each on 4 vCPUs (AMD EPYC, Intel Xeon).", "r²SCAN relaxation in VASP, 128 runs (164 atoms): 663 to 18,390 s each on 16 vCPUs (AMD EPYC, Intel Xeon).", "HSE06 single point in VASP, 4 runs (164 atoms): 1,049 to 1,639 s each on 16 vCPUs (AMD EPYC, Intel Xeon)."]}